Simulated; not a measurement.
{"property": "XPS core-level shifts at a defect", "host": "bixbyite Y₂O₃", "formula": "Y2O3", "space_group": "Ia-3", "defect": "Ca on a site of Y next to a vacancy of O", "symbol": "Ca_Y–v_O(-1)", "charge": -1, "series": ["Core-level shifts of Ca in bixbyite Y₂O₃", "Core-level shifts of the host's atoms around a guest on a site of Y next to a vacancy of O in bixbyite Y₂O₃"], "method": "Every value is calculated by DFT, and not measured, in the plane-wave PAW program VASP 6.6.1. The cell has 160 sites, on a lattice from r²SCAN in our DFT code, with one mean-value k-point, a cutoff of 410 eV and the PAW files Ca_sv, O and Y_sv. The start is the lowest state of this charge in an earlier search of many sites, shapes and spins, in r²SCAN and HSE06. Its relaxation is in the meta-GGA r²SCAN, as a closed shell. That state's bonds, charges and core levels are used to choose at most three atoms, within 5.5 Å of the defect. On that structure, r²SCAN, the screened hybrid HSE06 and the GGA PBEsol give each one's binding energy as the difference of two total energies (ΔSCF), without and with a whole core hole. Its electron leaves the cell, the valence electrons relax, and the atoms and the other core electrons are held. The hole has no spin, and there is no spin–orbit coupling. Such an energy holds a constant of the PAW file, so only its shift is given, from a reference in the same supercell. Our own code aligns each cell with the perfect one by its far atoms' core levels, and takes out the potential of a charged defect's images, as Kumagai and Oba's point charges (Phys. Rev. B 89, 195205) in the crystal's calculated static permittivity. Bader charges are from critic2, with the smooth valence density summed in the whole density's basins, so they can differ from all-electron ones. The warm-ups start from neutral atoms' density, which in a charged cell draws a harmless warning from VASP's mixer (BRMIX).", "definitions": "A positive shift is to a higher binding energy. It's that between two peaks of one sample, with one Fermi level, in the limit of few defects. A defect that moves the Fermi level also moves all the peaks together, which isn't counted. A charged defect's own potential is counted, with no screening by free carriers or by a nearby defect of the other sign. The initial-state part is from the Kohn–Sham core level in the ground state, and the screening part is the rest, which is negative where the electrons screen the hole better than at the reference. The final state is the one that an SCF with a closed shell reached, and there are no satellites, widths or intensities. Few atoms lie beside a dilute defect, so a shift doesn't show that its peak could be seen. A small v is a vacancy.", "lab_check": "This method missed its lab check, whose mark was a mean miss of 25%. On 36 shifts of a host's atom with one or two known bonds changed, r²SCAN's mean miss was 0.63 eV, or 56% of the measured shifts' mean size (59% in HSE06 and 52% in PBEsol). Of the 34 that were measured at 0.3 eV or more, it gave 33 the right sign and 1 almost no shift, but it gave the smaller shift of Si–H in silicon the wrong sign. All are lines of O, C, Si, Ge or As, so no metal's line was checked, and none was measured at a lone defect in a bulk crystal. They are of the same bond at a surface, at an interface or in a film, where its strain, screening and charge differ. Our shift was too large in 13 of the 14 where our defect was charged (mostly O–H), and too small in 15 of the 22 where it was neutral. On 6 shifts between two forms of a guest, mostly in heavily doped or implanted samples, r²SCAN's mean miss was 2.55 eV (89%), with every sign right. Most of that miss is from two shifts in SiO₂ between forms of opposite charge, which it made about 2.5 times too large.", "known_error": "In our tests in r²SCAN, a cell about twice as large moved 35 shifts at 16 charged defects by a mean 0.02 eV (1.5% of their mean size) and at most 0.08, and 12 shifts at 6 neutral ones by a mean 0.04 eV (6%) and at most 0.15, at a deep defect in silicon. A cutoff of 600 eV with harder PAW files for the light elements moved 20 shifts by a mean 0.01 eV (0.7%). Like atoms' core levels in the perfect cells differ by up to 0.04 eV, and mostly by under 0.01, so a shift of under 0.1 eV means little. Searching 61 defects again, with three times the random moves, found a lower state at 7 of their 183 stable charges (4%).", "notes": ["In r²SCAN 0.36 electrons lie in Bader basins with no nucleus, in the vacancy or in bonds, and no atom's charge counts them."], "lines": [{"line": "Ca 2p", "atom": "Ca1", "which": "the defect's own Ca", "neighbours_in_r²SCAN": "5 O at 2.33 to 2.37 Å", "Bader_charge_in_r²SCAN_e": 1.5, "against": "the line of Ca_Y(-1) in the same crystal", "shift_eV": {"r²SCAN": -0.47, "HSE06": -0.48, "PBEsol": -0.37}, "agreement_between_methods": "The three methods agree on the sign. They span 0.11 eV, or 25% of their mean size.", "parts_in_r²SCAN_eV": {"initial_state": 0.09, "screening": -0.56}, "alignment_and_images_included_in_r²SCAN_eV": -0.02, "reference_sites_in_r²SCAN": [{"neighbours": "6 O at 2.37 Å", "Bader_charge_e": 1.57}]}, {"line": "O 1s", "atom": "O6", "which": "the O whose bonds the defect changes most, or one of several such, which is on or near a site of its own, 2.4 Å from the nearest part of the defect", "neighbours_in_r²SCAN": "3 Y at 2.21 to 2.30 Å and 1 Ca at 2.37 Å", "Bader_charge_in_r²SCAN_e": -1.47, "against": "the line of O in the perfect crystal", "shift_eV": {"r²SCAN": -0.61, "HSE06": -0.65, "PBEsol": -0.58}, "agreement_between_methods": "The three methods agree on the sign. They span 0.07 eV, or 11% of their mean size.", "parts_in_r²SCAN_eV": {"initial_state": -0.56, "screening": -0.05}, "alignment_and_images_included_in_r²SCAN_eV": -0.26, "reference_sites_in_r²SCAN": [{"neighbours": "4 Y at 2.25 to 2.33 Å", "Bader_charge_e": -1.47}]}, {"line": "Y 3d", "atom": "Y4", "which": "the Y whose bonds the defect changes most, or one of several such, which is on or near a site of its own, 2.3 Å from the nearest part of the defect", "neighbours_in_r²SCAN": "5 O at 2.22 to 2.37 Å", "Bader_charge_in_r²SCAN_e": 1.79, "against": "the line of Y on the same kind of site in the perfect crystal", "shift_eV": {"r²SCAN": -0.96, "HSE06": -1.01, "PBEsol": -0.84}, "shift_from_the_mean_line_of_all_its_sites_eV": {"r²SCAN": -0.99, "HSE06": -1.04, "PBEsol": -0.87}, "agreement_between_methods": "The three methods agree on the sign. They span 0.17 eV, or 18% of their mean size.", "parts_in_r²SCAN_eV": {"initial_state": -0.37, "screening": -0.59}, "alignment_and_images_included_in_r²SCAN_eV": -0.26, "reference_sites_in_r²SCAN": [{"share": 0.25, "neighbours": "6 O at 2.28 Å", "Bader_charge_e": 2.21, "shift_from_the_mean_eV": 0.08}, {"is_this_atom's": true, "share": 0.75, "neighbours": "6 O at 2.25 to 2.33 Å", "Bader_charge_e": 2.2, "shift_from_the_mean_eV": -0.03}]}], "structure_in_r²SCAN": {"shape": "One Ca lies on a 6-fold site of Y, with 5 O at 2.33 to 2.37 Å. A 4-fold site of O is empty, 2.34 Å from the Ca. The site of Y that holds Ca is of kind 1 of 2, which has 6 O at 2.28 Å in the perfect crystal.", "largest_force_eV_per_Å": 0.02, "triplet_above_the_closed_shell_at_this_structure_and_k_point_eV": 0.82, "nearest_and_most_shifted_atoms": {"columns": "atom, x, y and z (Å from the defect's middle), Bader charge (e), and initial-state shift (eV; Ca 2p, O 1s and Y 3d) from its own site in the perfect crystal, or for one of the defect's own atoms from its reference", "rows": ["Ca1 -0.762 0.708 -0.534 +1.50 +0.09", "Y2 1.955 -2.341 -0.513 +1.87 -0.16", "O3 -2.282 2.095 -1.625 -1.46 -0.51", "Y4 1.627 0.727 2.178 +1.79 -0.37", "Y5 -0.750 -1.980 1.825 +2.04 -0.30", "O6 0.677 1.793 -2.066 -1.47 -0.56", "O7 -1.847 -0.868 -1.933 -1.47 -0.54", "O8 0.381 2.189 0.922 -1.48 -0.49", "O9 -2.123 -0.438 1.038 -1.47 -0.47", "O10 0.655 -3.572 0.969 -1.49 -0.18", "O11 0.302 -0.801 3.414 -1.48 -0.23", "O12 3.096 -0.746 -1.586 -1.49 -0.24", "O13 0.332 -3.151 -1.891 -1.48 -0.22", "Y14 -3.035 0.665 -3.154 +2.19 -0.36", "Y15 -0.739 3.318 -2.820 +2.19 -0.37", "Y16 1.901 2.965 -0.512 +2.19 -0.33"]}, "references": {"Ca_Y(-1)": "One Ca lies on a 6-fold site of Y, with 6 O at 2.37 Å. The site of Y that holds Ca is of kind 1 of 2, which has 6 O at 2.28 Å in the perfect crystal."}, "primitive_cell_Å": ["5.3045 5.3045 5.3045", "5.3045 -5.3045 -5.3045", "-5.3045 5.3045 -5.3045"], "supercell_matrix": [[-1, 1, 0], [0, -1, 1], [1, 2, 1]], "nearest_image_Å": 15}, "run_times": ["r²SCAN relaxation in VASP, with core levels and a triplet's single point, 2 runs (159 to 160 atoms): 1,304 to 1,385 s each on 16 vCPUs (AMD EPYC, Intel Xeon).", "r²SCAN relaxation of the perfect cell in VASP, with core levels and Bader charges (160 atoms): 566 s on 16 vCPUs (AMD EPYC).", "r²SCAN single point in VASP, and its Bader charges in critic2, 3 runs (159 to 160 atoms): 388 to 779 s each on 16 vCPUs (AMD EPYC, Intel Xeon).", "r²SCAN single points without a core hole and with each, in VASP, from a semilocal warm-up, 4 runs (159 to 160 atoms): 780 to 3,636 s each on 16 vCPUs (AMD EPYC).", "HSE06 single point without a core hole, in VASP, from a semilocal warm-up, 3 runs (159 to 160 atoms): 3,050 to 3,844 s each on 16 vCPUs (AMD EPYC).", "HSE06 single point with a core hole, in VASP, from a semilocal warm-up, 7 runs (159 to 160 atoms): 2,977 to 4,084 s each on 16 vCPUs (AMD EPYC, Intel Xeon).", "PBEsol single points without a core hole and with each, in VASP, from a semilocal warm-up, 4 runs (159 to 160 atoms): 494 to 1,995 s each on 16 vCPUs (AMD EPYC).", "PBEsol single point without a core hole, in VASP, from a semilocal warm-up (160 atoms): 256 s on 16 vCPUs (AMD EPYC)."]}